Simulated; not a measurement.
{"formula": "Ca2RhO4", "space_group": "Pbam", "property": "relaxed structure and formation energy", "method": {"name": "r²SCAN", "program": "dft", "known_error": "On oxides and halides in our tests, it missed measured formation enthalpies by 0.07 eV per atom and volumes by 1% on average. Its competing phases and elements may have used any of our builds. Put on one zero, their energies agreed within 0.13 meV per atom in nine of ten, but about one magnetic run in fifty ended in another state."}, "notes": ["A learned potential took the relaxation's first steps, and DFT finished it. No distortion of lower symmetry was looked for, except any that an order of spins or orbitals brings, so the crystal may be unstable against one.", "The hull is built from a list of measured and predicted phases of these elements, in the same method. Most of those were relaxed by a learned potential and then loosely by DFT, which in a few left the potential's cell as it was.", "In our tests the cohesive energies of 22 transition metals missed by 0.4 eV per atom on average, and a compound carries its elements' errors in proportion.", "A label such as O1 counts that element's sites, in the structure's order.", "The formation energy is relative to fcc Ca, fcc Rh and O₂ molecules.", "Without a U, r²SCAN can turn an insulating oxide or halide with moments into a metal.", "The calculation leaves out spin–orbit coupling, which is strong on Rh, and can change or remove the moments, and with them the order and any gap.", "r²SCAN can give a metal moments that are too large, or that the real one lacks, and can choose the wrong order."], "caution": "Some of these results are doubtful; see the notes after them.", "values": {"formation_energy_eV_per_atom": -2.274, "energy_above_hull_meV_per_atom": 16, "cohesive_energy_eV_per_atom": 5.27, "band_gap_eV": 0.0, "states_at_fermi_level_per_eV_per_atom": 0.2, "unenhanced_sommerfeld_coefficient_mJ_per_K2_per_mol_of_atoms": 0.47, "density_g_per_cm3": 4.78, "volume_Å3_per_atom": 12.26, "magnetic_order": "ferromagnetic", "kind_of_order_is_decided_in_this_method": false, "net_moment_μB_per_formula_unit": 1.0, "dimensions_of_bonding": 3, "is_polar": false, "nearest_neighbours_Å": {"Rh–O": 1.99, "Ca–O": 2.29}, "neighbours": {"Ca": "7 O at 2.29 to 2.64 Å", "Rh": "6 O (2 at 1.99 and 4 at 2.06 Å) [RhO₆ octahedron, angles 78 to 102°]", "O1": "2 Rh at 2.06 Å (102° apart) and 3 Ca (1 at 2.46, 1 at 2.47 and 1 at 2.64 Å)", "O2": "1 Rh at 1.99 Å and 4 Ca (2 at 2.29 and 2 at 2.31 Å)"}, "shortest_distances_of_other_pairs_Å": {"Ca–Ca": 3.12, "Rh–Rh": 3.21, "Ca–Rh": 3.34}, "lowest_mixture_of_other_formulas": [{"formula": "CaRhO3", "space_group": "Cmcm", "share_of_atoms": 0.714, "formation_energy_eV_per_atom": -1.919, "structure_is_from": "the Materials Project"}, {"formula": "CaO", "space_group": "Fm-3m", "share_of_atoms": 0.286, "formation_energy_eV_per_atom": -3.219, "structure_is_from": "the Materials Project"}], "energy_above_that_mixture_meV_per_atom": 16}, "structure": {"cell": {"a": 5.701, "b": 9.389, "c": 3.206}, "sites": [["Ca", "4g", 0.0829, 0.3172, 0], ["Rh", "2b", 0, 0, 0.5], ["O", "4g", 0.2124, 0.0475, 0], ["O", "4h", 0.1302, 0.8033, 0.5]], "relaxed_in": "r²SCAN", "before_relaxation": {"source": "a calculated one from the Alexandria database", "space_group": "Pbam", "cell": {"a": 5.763, "b": 9.499, "c": 3.251}, "sites": [["Ca", "4g", 0.0855, 0.3165, 0], ["Rh", "2b", 0, 0, 0.5], ["O", "4g", 0.2137, 0.0466, 0], ["O", "4h", 0.1291, 0.8019, 0.5]]}}, "notes_on_the_results": {"notes": ["The states at the Fermi level are averaged over about 0.1 eV. Its bands overlap so little that this average may be what gives it most of them, so they and the Sommerfeld coefficient are only rough.", "Through its 7 O, Ca shares faces with 2 Ca, edges with 3 Ca and 4 Rh, and corners with 6 Ca and 2 Rh. Through its 6 O, Rh shares edges with 8 Ca and 2 Rh, and corners with 4 Ca.", "Another structure of this formula, one from OQMD in space group Cmmm, lies 9 meV per atom above the crystal.", "The magnetic order is undecided, since the lowest states are too close to rank with confidence.", "It has no gap, as the valence and conduction bands overlap, by at least 0.08 eV."]}, "run_times": {"relaxation_and_ground_state": ["The learned potential PET-MAD, first guess at the structure, which DFT may not use (14 atoms): 14 s on 4 vCPUs (AMD EPYC).", "r²SCAN single point, 8 runs (14 atoms): from 10 s (135 k-points, light settings) to 18 s (144 k-points, spin-polarised, light settings) on 4 vCPUs (AMD EPYC), summing to 2.1 min.", "r²SCAN single point, 11 runs (spin-polarised): from 8 s (14 atoms, 135 k-points, light settings) to 46 s (28 atoms, 264 k-points) on 16 vCPUs (AMD EPYC), summing to 3.5 min.", "r²SCAN relaxation (14 atoms, 210 k-points, spin-polarised, 5 steps): 18 s on 16 vCPUs (AMD EPYC).", "r²SCAN single point with band energies, 5 runs (14 atoms, 528 k-points, spin-polarised): from 18 s (bands at 57 k-points) to 40 s (bands at 726 k-points) on 16 vCPUs (AMD EPYC), summing to 2.1 min.", "Together these used 1.7 vCPU-hours."]}}